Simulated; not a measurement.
{"material": "amorphous Hf₅₇W₃₈La₅ oxide", "family": "optical oxide films and glasses", "design": {"base": "Hf", "second": "W", "second_percent": 38, "third": "La", "third_percent": 5, "fourth": null, "fourth_percent": 0}, "nominal_atomic_percent": {"Hf": 16.99, "La": 1.49, "O": 70.19, "W": 11.33}, "method": "The learned potential PET-MAD-S 1.6 cooled 6 melts of about 100 atoms (starting temperature 4300 to 4500 K) at 94 to 99 K/ps, with its pressure corrected to DFT's, to 45% of their starting temperature, and then to 300 K in a few ps. r²SCAN+rVV10 then relaxed each glass's atoms and volume at 0 K. Springs kept the hot anions from pairing. So fast a quench leaves more disorder than a real glass has, and the composition may really crystallise or unmix. VASP then calculated the cells in r²SCAN+rVV10 at one k-point, without spin. A cell counts as relaxed if no force is over 0.15 eV/Å. A learned potential proposes how the ions follow a strain or a field, and directions in which it slides are pinned. That can leave one cell's modulus a fifth too high. The moduli are Voigt's averages, an upper bound. Neighbours are counted within 1.32 times the cation's usual distance to its three nearest anions, and their means are over the cations. The mean bond length averages each kind of bond's median. The formation energy is from the elements' crystals and molecules, whose runs had their own cutoff and k-meshes, with no correction. The electrons' responses are plain r²SCAN's. The spectrum is of independent electrons on a finer mesh, with the empty bands raised by HSE06's shift. Tauc's line is fitted where α is 30,000 to 200,000 per cm, and no gap is given where it ends well below the cells' lowest transitions. The index is at 633 nm, from ε∞ in a finite field, with that spectrum's dispersion.", "check_against_measurements": {"summary": "Against measurements on dense films and bulk glasses of oxides and oxynitrides, this method's mean error, and its root-mean-square error in a change, were: density 1% low and 5% (45 cases); Young's modulus 18% low and 21% (29 cases); index 1% high and 3% (34 cases); dielectric constant κ 3% low and 37% (76 cases); Tauc gap 13% low and 23% (31 cases, and 1 with no value). Over amorphous materials of all sorts, they were 1% high and 2% for 50 bond lengths, and 1% high and 13% for 53 coordination numbers. No formation energy or thermal conductivity was compared.", "properties": {"density": {"bar": "met", "least_change_taken_as_resolved": "12%"}, "Young's modulus": {"bar": "missed, with an error in a change of 21% (23% among films), against a bar of 11% and 64% for predicting no change", "least_change_taken_as_resolved": "26%"}, "refractive index": {"bar": "missed, with an error in a change of 4.1% among films, against a bar of 3.5% and 19% for predicting no change", "least_change_taken_as_resolved": "7%"}, "dielectric constant κ": {"bar": "missed, with an error in a change of 37% (45% among films), against a bar of 15% and 90% for predicting no change", "least_change_taken_as_resolved": "57%"}, "Tauc gap": {"bar": "missed, with an error in a change of 23%, against a bar of 9% and 39% for predicting no change", "least_change_taken_as_resolved": "26%"}, "mean bond length": {"bar": "missed, with an error in a change of 2.7% among films, against a bar of 2% and 22% for predicting no change", "least_change_taken_as_resolved": "4%"}, "mean coordination number": {"bar": "missed, with an error in a change of 13% (15% among films), against a bar of 10% and 69% for predicting no change", "least_change_taken_as_resolved": "17%"}}}, "density_g_per_cm3": {"mean": 7.524, "standard_error": 0.106, "cells": 6}, "youngs_modulus_gpa": {"mean": 81.645, "standard_error": 2.403, "cells": 6}, "refractive_index": {"mean": 2.028, "standard_error": 0.01, "cells": 4}, "static_dielectric_constant": {"mean": 14.396, "standard_error": 0.48, "cells": 4}, "tauc_gap_ev": {"mean": 4.263, "standard_error": 0.021, "cells": 4}, "mean_coordination": {"mean": 5.849, "standard_error": 0.067, "cells": 6}, "mean_bond_length_angstrom": {"mean": 2.038, "standard_error": 0.011, "cells": 6}, "formation_energy_ev_per_atom": {"mean": -3.055, "standard_error": 0.018, "cells": 6}, "reuss_lower_bound_on_youngs_modulus_gpa": 71.584, "neighbours": {"Hf": {"O": {"number": 6.206, "median_distance_angstrom": 2.096}}, "La": {"O": {"number": 7.5, "median_distance_angstrom": 2.494}}, "O": {"Hf": {"number": 1.507, "median_distance_angstrom": 2.096}, "La": {"number": 0.179, "median_distance_angstrom": 2.494}, "W": {"number": 0.807, "median_distance_angstrom": 1.83}}, "W": {"O": {"number": 5.06, "median_distance_angstrom": 1.83}}}, "spectrum": {"note": "Near and below the gap it includes the defect states that so fast a quench leaves.", "photon_energy_ev": [3.3, 3.8, 4.3, 4.8, 5.3, 5.8, 6.3, 6.8, 7.3], "epsilon_2": [0.0, 0.001, 0.061, 0.484, 1.67, 2.988, 3.856, 3.937, 4.034]}, "notes_on_the_results": {"remarks": ["HSE06's highest filled and lowest empty levels at Γ, which may be a defect's, lie 3.86, 4.22, 4.19, 4.10 eV apart in the cells. It puts the six levels on each side of the gap 1.06 eV further apart, on average, than r²SCAN does.", "Tauc's line is fitted to the cells' mean r²SCAN spectrum of independent electrons, raised by that much, where α is 30,000 to 200,000 cm⁻¹. α first reaches 10,000 cm⁻¹ at 4.45 eV and 100,000 cm⁻¹ at 5.05 eV.", "The cells' own indices are 2.051, 2.030, 2.002, 2.029, and those cells' mean density is 7.634 g/cm³."]}, "run_times": ["melt and quench on the learned potential PET-MAD-S 1.6 (with VASP's single points, to correct its pressure), 6 runs (99 to 100 atoms): 9,495 to 13,658 s each on 4 vCPUs (AMD EPYC).", "r²SCAN+rVV10 relaxation in VASP, 6 runs (99 to 100 atoms): 711 to 5,359 s each on 16 vCPUs (AMD EPYC).", "r²SCAN response to a field in VASP, 4 runs (99 to 100 atoms): 3,432 to 4,765 s each on 16 vCPUs (AMD EPYC, Intel Xeon).", "r²SCAN+rVV10 force constants in VASP, 4 runs (99 to 100 atoms): 932 to 1,745 s each on 16 vCPUs (AMD EPYC).", "r²SCAN+rVV10 elastic constants in VASP, 6 runs (99 to 100 atoms): 1,037 to 2,200 s each on 16 vCPUs (AMD EPYC, Intel Xeon).", "HSE06 levels in VASP, 4 runs (99 to 100 atoms): 277 to 699 s each on 16 vCPUs (AMD EPYC).", "r²SCAN optical spectrum in VASP, 4 runs (99 to 100 atoms): 548 to 1,625 s each on 16 vCPUs (AMD EPYC).", "r²SCAN response to a field in VASP (again, by damped steps, as the Born charges had missed their sum rule) (99 atoms): 2,935 s on 16 vCPUs (AMD EPYC)."]}